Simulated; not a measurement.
{"formula": "C9H4OF4", "space_group": "P1", "property": "relaxed structure and formation energy", "method": {"name": "r²SCAN+rVV10", "program": "dft", "known_error": "On molecular and organic crystals with hydrogen in our tests, none with a Hubbard U, it put 14 formation energies 0.1 eV per atom below their measured enthalpies, and made volumes 5% too small, on average. Its competing phases and elements may have used any of our builds. Put on one zero, their energies agreed within 0.13 meV per atom in nine of ten, but about one magnetic run in fifty ended in another state."}, "notes": ["The hull is built from a list of measured and predicted phases of these elements, in the same method. Most of those were relaxed by a learned potential and then loosely by DFT, which in a few left the potential's cell as it was.", "The formation energy leaves out zero-point energy, which matters with so much hydrogen.", "The cohesive energy is relative to free atoms, and not to free molecules.", "An organic compound can lie far above the hull and still keep, since its bonds change only over high barriers.", "A label such as C1 counts that element's sites, in the structure's order.", "The formation energy is relative to graphite, H₂ molecules, O₂ molecules and F₂ molecules.", "Our list of phases has no other structure of this formula, so none was compared.", "In a crystal of molecules, the gap in r²SCAN+rVV10 was typically 35 to 45% narrower than by G₀W₀ in our tests."], "structure": {"cell": {"a": 3.805, "b": 6.165, "c": 8.164, "alpha": 104.58, "beta": 91.89, "gamma": 91.63}, "sites": [["C", "1a", 0, 0, 0], ["C", "1a", 0.0043, 0.955, 0.7022], ["C", "1a", 0.0075, 0.339, 0.2278], ["C", "1a", 0.1918, 0.8995, 0.1078], ["C", "1a", 0.2, 0.2396, 0.3367], ["C", "1a", 0.2857, 0.0157, 0.2721], ["C", "1a", 0.3152, 0.3607, 0.501], ["C", "1a", 0.4237, 0.4636, 0.6399], ["C", "1a", 0.91, 0.2226, 0.0639], ["H", "1a", 0.2893, 0.9812, 0.7106], ["H", "1a", 0.5225, 0.5581, 0.7615], ["H", "1a", 0.9266, 0.8214, 0.5911], ["H", "1a", 0.8777, 0.1099, 0.6978], ["O", "1a", 0.8927, 0.8748, 0.8452], ["F", "1a", 0.2936, 0.6897, 0.0495], ["F", "1a", 0.4729, 0.9135, 0.3693], ["F", "1a", 0.7155, 0.3226, 0.9669], ["F", "1a", 0.9071, 0.5489, 0.2838]], "relaxed_in": "r²SCAN+rVV10", "before_relaxation": {"source": "a measured one from the Crystallography Open Database", "space_group": "P1", "cell": {"a": 4.03, "b": 6.24, "c": 8.22, "alpha": 104.97, "beta": 92.28, "gamma": 91.73}, "sites": [["C", "1a", 0, 0, 0], ["C", "1a", 0.0095, 0.9523, 0.7039], ["C", "1a", 0.0306, 0.3348, 0.2304], ["C", "1a", 0.1983, 0.9007, 0.099], ["C", "1a", 0.2271, 0.234, 0.3311], ["C", "1a", 0.3061, 0.0141, 0.261], ["C", "1a", 0.352, 0.3529, 0.4971], ["C", "1a", 0.4625, 0.4514, 0.6331], ["C", "1a", 0.9178, 0.2199, 0.0687], ["H", "1a", 0.263, 0.9532, 0.7114], ["H", "1a", 0.552, 0.5522, 0.7474], ["H", "1a", 0.9, 0.8282, 0.5964], ["H", "1a", 0.955, 0.0982, 0.7104], ["O", "1a", 0.8819, 0.8805, 0.8446], ["F", "1a", 0.2894, 0.6901, 0.0363], ["F", "1a", 0.499, 0.9102, 0.3516], ["F", "1a", 0.7202, 0.3203, 0.9785], ["F", "1a", 0.9414, 0.5433, 0.2913]]}}, "values": {"formation_energy_eV_per_atom": -0.382, "energy_above_hull_meV_per_atom": 479, "cohesive_energy_eV_per_atom": 5.11, "band_gap_eV": 3.62, "gap_is_direct": true, "least_direct_gap_eV": 3.62, "density_g_per_cm3": 1.83, "volume_Å3_per_atom": 10.28, "magnetic_order": "none", "dimensions_of_bonding": 0, "is_polar": true, "nearest_neighbours_Å": {"C–H": 1.07, "C–C": 1.2, "C–F": 1.33, "C–O": 1.35}, "neighbours": {"C1": "1 O at 1.35 Å and 2 C at 1.40 Å", "C2": "3 H at 1.09 Å and 1 O at 1.45 Å", "C3, C4, C6 and C9": "1 F at 1.33 to 1.34 Å and 2 C at 1.38 to 1.40 Å", "C5": "3 C (2 at 1.40 and 1 at 1.41 Å)", "C7": "2 C at 1.20 and 1.41 Å (178° apart)", "C8": "1 H at 1.07 Å and 1 C at 1.20 Å", "H1, H2, H3 and H4": "1 C at 1.07 to 1.09 Å", "O": "2 C at 1.35 and 1.45 Å (116° apart)", "F1, F2, F3 and F4": "1 C at 1.33 to 1.34 Å"}, "lowest_mixture_of_other_formulas": [{"formula": "C", "share_of_atoms": 0.472}, {"formula": "HF", "space_group": "Cmc2_1", "share_of_atoms": 0.444, "formation_energy_eV_per_atom": -1.678, "structure_is_from": "our own calculations"}, {"formula": "CO2", "space_group": "Pa-3", "share_of_atoms": 0.083, "formation_energy_eV_per_atom": -1.384, "structure_is_from": "the Materials Project"}], "energy_above_that_mixture_meV_per_atom": 479}, "measured": ["Measured at 120 K: a = 4.030 Å, b = 6.240 Å, c = 8.220 Å, α = 104.97°, β = 92.28° and γ = 91.73° (Dai et al., CrystEngComm, 2004; COD 7204880). The relaxed volume is 7.2% smaller. In the measured cell, the relaxed fractional coordinates put every atom but H within 0.14 Å of its measured place, and every H within 0.29 Å. A measured place of H is often rough, above all where it was found with X-rays, which hardly see H and put it too near the atom that it is bonded to.", "Measured: volume 11.08 Å³/atom (120 K, diffraction)."], "notes_on_the_results": {"notes": ["DFT reaches this structure both by itself and after a learned potential has taken the relaxation's first steps. No distortion of lower symmetry was looked for, except any that an order of spins or orbitals brings, so the crystal may be unstable against one.", "Its volume ends 7% smaller than in the measured structure from which it began. The calculation leaves out thermal and zero-point expansion.", "The strongest bonds, judged by their lengths, form separate C₉H₄OF₄ groups, and the shortest contact between those is H–O at 2.32 Å. Between atoms other than H it is F–F at 2.74 Å.", "No moments survive from a start with parallel spins.", "The band gap is direct, at the zone-boundary point k = (0, 0, 0.5). Here k is in the reciprocal axes of the conventional cell."]}, "run_times": {"relaxation_and_ground_state": ["The learned potential PET-MAD, first guess at the structure, which DFT may not use (18 atoms): 16 s on 4 vCPUs (AMD EPYC).", "r²SCAN+rVV10 single point, 2 runs (18 atoms, spin-polarised): 9 s (48 k-points) and 12 s (60 k-points) on 16 vCPUs (AMD EPYC).", "r²SCAN+rVV10 relaxation, 4 runs (18 atoms): from 8 s (60 k-points, 2 steps) to 21 s (48 k-points, 14 steps) on 16 vCPUs (AMD EPYC), summing to 56 s.", "r²SCAN+rVV10 single point with band energies, 3 runs (18 atoms, 60 k-points): from 7 s (bands at 32 k-points) to 13 s (bands at 214 k-points) on 16 vCPUs (AMD EPYC), summing to 28 s.", "Together these used 29 vCPU-minutes."]}}